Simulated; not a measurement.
{"formula": "BaSO4", "space_group": "Pnma", "property": "the elastic constants, and the bulk, shear and Young's moduli", "method": {"name": "small strains, starting from the crystal as relaxed in vdW-DF3-opt2", "program": "VASP 6.6.1", "run_in": "vdW-DF3-opt2", "as_run": ["VASP strained the relaxed crystal, in vdW-DF3-opt2."], "in_general": "The cell is strained slightly along each independent direction, its atoms are relaxed, and the elastic constants are read from the stresses, in the ground state's own method and magnetic order. The moduli are Hill's means for a dense polycrystal at 0 K. They say how a perfect crystal gives at first, and nothing of when it yields or breaks. Our DFT code, VASP or ABINIT gives the forces and stresses, and our own scripts fit the constants to them. Outside our DFT code they also relax the atoms, and they correct VASP's stress for its cutoff."}, "notes": ["VASP strained the relaxed crystal, in vdW-DF3-opt2."], "caution": "Some of these results are doubtful; see the notes after them.", "values": {"bulk_modulus_in_GPa": 60, "shear_modulus_in_GPa": 21, "Young's_modulus_in_GPa": 55}, "structure": {"cell": {"a": 8.864, "b": 5.428, "c": 7.144}, "sites": [["Ba", "4c", 0.1839, 0.25, 0.1581], ["S", "4c", 0.0646, 0.25, 0.6903], ["O", "4c", 0.1894, 0.25, 0.5502], ["O", "4c", 0.4135, 0.25, 0.8976], ["O", "8d", 0.081, 0.0264, 0.8131]], "relaxed_in": "vdW-DF3-opt2", "starting_structure": "a measured one from the Crystallography Open Database"}, "notes_on_the_results": {"notes": ["Elastic constants in GPa (atoms relaxed under strains of about 1%, x along a and y in the plane of a and b): C₁₁ = 98.6, C₁₂ = 54.6, C₁₃ = 35.1, C₂₂ = 86.5, C₂₃ = 31.5, C₃₃ = 113, C₄₄ = 6.5, C₅₅ = 30.6, C₆₆ = 26.4.", "A polycrystal, by Hill's mean: bulk modulus 59.9 GPa, shear modulus 20.5 GPa, Young's modulus 55.3 GPa, Poisson's ratio 0.35. The crystal is so anisotropic that the mean is only a rough guide, since Reuss's and Voigt's bounds put the shear modulus between 16.5 and 24.5 GPa."]}, "run_times": {"this_calculation": ["The learned potential PET-OMat, finite-difference Hessian to precondition DFT's relaxation, 7 runs (24 atoms): 11 to 13 s each on 4 vCPUs (Intel Xeon), summing to 79 s.", "VASP, vdW-DF3-opt2 relaxation in a fixed cell for the elastic constants, 7 runs (24 atoms, 60 k-points): from 3.6 min (2 steps) to 8.8 min (4 steps) on 32 vCPUs, summing to 43 min.", "Together these used 23 vCPU-hours."]}}